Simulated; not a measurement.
{"formula": "Cu2GeS3", "space_group": "Cc", "property": "the elastic constants, and the bulk, shear and Young's moduli", "method": {"name": "small strains, starting from the crystal as relaxed in PBEsol", "program": "our DFT code", "run_in": "PBEsol", "as_run": ["Our DFT code strained the relaxed crystal, in PBEsol."], "in_general": "The cell is strained slightly along each independent direction, its atoms are relaxed, and the elastic constants are read from the stresses, in the ground state's own method and magnetic order. The moduli are Hill's means for a dense polycrystal at 0 K. They say how a perfect crystal gives at first, and nothing of when it yields or breaks. Our DFT code, VASP or ABINIT gives the forces and stresses, and our own scripts fit the constants to them. Outside our DFT code they also relax the atoms, and they correct VASP's stress for its cutoff."}, "notes": ["Our DFT code strained the relaxed crystal, in PBEsol."], "structure": {"cell": {"a": 6.383, "b": 11.123, "c": 6.416, "beta": 109.22}, "sites": [["Cu", "4a", 0, 0.0838, 0], ["Cu", "4a", 0.006, 0.2529, 0.5005], ["Ge", "4a", 0.0203, 0.4119, 0.019], ["S", "4a", 0.3775, 0.0838, 0.1306], ["S", "4a", 0.3808, 0.25, 0.629], ["S", "4a", 0.3893, 0.4149, 0.1268]], "relaxed_in": "PBEsol", "starting_structure": "a calculated one from the Materials Project"}, "values": {"bulk_modulus_in_GPa": 86, "shear_modulus_in_GPa": 36, "Young's_modulus_in_GPa": 95}, "notes_on_the_results": {"notes": ["Elastic constants in GPa (atoms relaxed under strains of about 1%, x along a and y in the plane of a and b): C₁₁ = 148, C₁₂ = 60.6, C₁₃ = 51.9, C₂₂ = 149, C₂₃ = 52.7, C₃₃ = 146, C₄₄ = 29.7, C₅₅ = 30.7, C₆₆ = 42.0, C₁₅ = 13.5, C₂₅ = −12.8, C₃₅ = 1.0, C₄₆ = −11.9.", "A polycrystal, by Hill's mean: bulk modulus 85.8 GPa, shear modulus 36.3 GPa, Young's modulus 95.4 GPa, Poisson's ratio 0.31."]}, "run_times": {"this_calculation": ["Our DFT code, PBEsol relaxation in a fixed cell for the elastic constants, 8 runs (12 atoms, 11×11×11 k-mesh): from 1.8 min to 8.9 min (both of those: 5 steps) on 16 vCPUs, summing to 36 min."]}}